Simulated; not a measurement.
{"formula": "Cs2KPtO2", "space_group": "Pnnm", "property": "band gap", "method": {"name": "HSE06, without phonons or spin–orbit coupling", "program": "dft", "known_error": "In our one test on a magnet of a 4d or 5d metal HSE06's gap was about 2 eV wider than the measured one, and in 44 magnetic insulators of 3d metals it missed by 0.7 eV on average."}, "notes": ["The least direct gap is taken within one spin.", "HSE06's band edges were sought on its k-mesh, at points where the ground state's bands lie at or near their edges, and where its own levels pointed to a narrower gap. So a place that symmetry doesn't fix is usually taken from those bands, and is only rough.", "Spin–orbit coupling, which is left out, may change this gap.", "Coordinates of k are in the reciprocal axes of the conventional cell.", "The remaining notes are on the crystal's structure and ground state.", "The magnetic orders were compared without spin–orbit coupling, which is strong on Pt, and can change which is lowest.", "r²SCAN+rVV10 can choose the wrong magnetic order, or give one to a crystal that really has none."], "caution": "Some of these results are doubtful; see the notes after them.", "values": {"band_gap_eV": 1.41, "gap_type": "indirect", "valence_top_at": "near k = (0, 0, 0.4)", "conduction_bottom_at": "Γ", "least_direct_gap_eV": 1.46, "least_direct_gap_at": "Γ", "band_gap_with_spin_orbit_eV": null, "sizes_of_the_largest_moments_within_atomic_spheres_μB": {"Pt": 0.44, "O": 0.2}}, "structure": {"cell": {"a": 6.288, "b": 11.185, "c": 4.281}, "sites": [["Cs", "4g", 0.3821, 0.2458, 0], ["K", "2a", 0, 0, 0], ["Pt", "2c", 0, 0.5, 0], ["O", "4g", 0.2618, 0.5923, 0]], "relaxed_in": "r²SCAN+rVV10", "starting_structure": "a calculated one from the Alexandria database"}, "ground_state": {"method": "r²SCAN+rVV10", "program": "dft", "energy_above_hull_meV_per_atom": 55, "band_gap_eV": 0.18, "band_gap_with_spin_orbit_eV": 0.21, "magnetic_order": "ferromagnetic", "kind_of_order_is_decided_in_this_method": false}, "notes_on_the_results": {"notes": ["Both edges belong to the minority spin.", "HSE06 can hold up moments and open a false gap in a compound of a 4d or 5d metal that is really a metal, as many ruthenates and molybdates are.", "HSE06 with spin–orbit coupling isn't set up here for magnets. The change that the coupling makes in r²SCAN+rVV10 would leave a gap of 1.44 eV, but what it does to this partly filled shell there needn't hold in HSE06.", "The remaining notes are on the crystal's structure and ground state.", "The magnetic order is undecided, since the lowest states are too close to rank with confidence.", "The gap depends on the order: in r²SCAN+rVV10 and on the same k-points, another state, with opposed spins and no net moment, has a gap that is 0.10 eV wider."]}, "run_times": {"this_property": ["HSE06 single point with band energies, 2 runs (12 atoms, 30 k-points, spin-polarised): 27 s (bands at 8 k-points) and 45 s (bands at 5 k-points) on 16 vCPUs."]}}